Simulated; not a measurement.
{"formula": "Tl2Au2PuSe4", "space_group": "C2/m", "property": "electric field gradients and quadrupole couplings", "method": {"name": "r²SCAN+rVV10", "program": "dft", "known_error": "These runs use the DFT code's usual PAW data, as the ground state did."}, "notes": ["The gradients are for atoms at rest. Vzz is the tensor's principal value of largest size. A coupling is the size of eQVzz/h, for the isotope's tabulated quadrupole moment Q (Stone, IAEA, INDC(NDS)-0833, 2021). A site's number counts its element's sites in the structure's order.", "Spin–orbit coupling is left out, which can move the gradients at and beside Tl, Au and Pu. In our tests it moved some heavy elements' by next to nothing, and Bi's in Bi₂Se₃ by over half.", "We haven't compared a gradient at Tl with measurement, so the known error doesn't cover it.", "The gradients are those of the magnetic state, whose order, uneven filling of the orbitals or slight distortion can give a site a gradient or an asymmetry that the structure's symmetry forbids. Where it makes a site's atoms differ, the largest is given. An NQR line leaves out the hyperfine field of that order, which would split it.", "The remaining notes are on the crystal's structure and ground state.", "A partly filled 5f shell has several states in r²SCAN, and a calculation can end in one that is up to 0.1 eV per atom above the lowest, with another gap and another ranking of the magnetic orders.", "r²SCAN puts the filled 5f levels of plutonium too high and the empty ones too low, so the real gap may be much wider than r²SCAN's.", "With spin–orbit coupling a gap in r²SCAN+rVV10 is usually too narrow, so it needn't be nearer the real one than the gap without.", "r²SCAN+rVV10 can choose the wrong magnetic order, or give one to a crystal that really has none."], "caution": "The crystal's structure or ground state is in some doubt; see the notes after the results.", "structure": {"cell": {"a": 14.771, "b": 4.149, "c": 7.991, "beta": 109.57}, "sites": [["Tl", "4i", 0.135, 0, 0.5805], ["Au", "4i", 0.3239, 0, 0.0133], ["Pu", "2a", 0, 0, 0], ["Se", "4i", 0.1986, 0, 0.2126], ["Se", "4i", 0.4933, 0, 0.2442]], "relaxed_in": "r²SCAN+rVV10", "starting_structure": "a calculated one from the Alexandria database"}, "values": {"sites": {"Tl": {"Vzz_1e21_V_per_m2": -3.82, "asymmetry": 0.37}, "Au": {"Vzz_1e21_V_per_m2": 6.65, "asymmetry": 0.68, "Vzz_axis": "towards a neighbouring Se", "isotope": "197Au", "quadrupole_coupling_size_MHz": 88.0, "highest_NQR_line_MHz": 47.3}, "Pu": {"Vzz_1e21_V_per_m2": null}, "Se1": {"Vzz_1e21_V_per_m2": -16.1, "asymmetry": 0.67}, "Se2": {"Vzz_1e21_V_per_m2": 18.9, "asymmetry": 0.14}}}, "ground_state": {"method": "r²SCAN+rVV10", "program": "dft", "energy_above_hull_meV_per_atom": 67, "magnetic_order": "antiferromagnetic"}, "notes_on_the_results": {"notes": ["In 10²¹ V/m², Vzz comes out as +21.7 (asymmetry 0.67) at Pu. That isn't given as a value, since the f shell may be partly filled, and this calculation can't be relied on for which of its orbitals are filled.", "By Löwdin's projections in the DFT code, Au's d orbitals hold 9.70 electrons, and dxy + dx²−y² − (dxz + dyz)/2 − dz² is −0.02, with z along the axis of Vzz. These counts move charge from anions to cations, so they compare only between sites with like neighbours, and to about 0.03 electron. A positive imbalance makes Vzz more positive, but uneven p orbitals, which aren't counted, often outweigh it.", "The gradient at Au is less sure than the known error says. Those of linear gold(I) were 11 to 38% too small, and those of square-planar gold(III) up to 1.9 mm/s off, most of all where the measured one is near zero.", "The remaining notes are on the crystal's structure and ground state.", "The ground state's moments on plutonium are the spins alone, without the orbital moments that spin–orbit coupling brings. The real moments on plutonium, and their order, may be quite different, or they may vanish."]}, "run_times": {"this_property": ["r²SCAN+rVV10 single point with electric field gradients (18 atoms, 100 k-points, spin-polarised): 54 s on 16 vCPUs (Intel Xeon).", "r²SCAN+rVV10 single point (18 atoms, 100 k-points, spin-polarised): 2.1 min on 16 vCPUs (Intel Xeon).", "Together these used 48 vCPU-minutes."]}}